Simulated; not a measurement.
{"formula": "BaAgAu4", "space_group": "F-43m", "property": "plasma frequency and Fermi velocity", "method": {"name": "r²SCAN", "program": "The DFT code and BoltzTraP2 26.3.1", "known_error": "In our tests on 28 metals, its plasma frequencies missed the measured ones by 13% in the median and were mostly too high, most of all in the magnets Fe and FeSn, at 1.7 and 2.6 times the measured."}, "notes": ["BoltzTraP2 interpolated the bands from 2456 irreducible k-points. The sums over the Fermi surface are at 300 K, without spin–orbit coupling. The plasma frequency is Drude's, unscreened. All electrons are taken to have one mean free path λ, which isn't calculated. Correlations that make electrons heavier are left out."], "structure": {"cell": {"a": 8.036}, "sites": [["Ba", "4a", 0, 0, 0], ["Ag", "4c", 0.25, 0.25, 0.25], ["Au", "16e", 0.6239, 0.6239, 0.6239]], "relaxed_in": "r²SCAN", "starting_structure": "a calculated one from the Alexandria database"}, "values": {"plasma_frequency_eV": 4.2, "rms_fermi_velocity_1e5_m_per_s": 5.74, "resistivity_times_mean_free_path_1e-16_ohm_m2": 18.8}, "ground_state": {"method": "r²SCAN", "program": "dft", "energy_above_hull_meV_per_atom": 82, "magnetic_order": "none"}, "notes_on_the_results": {"notes": ["On their own k-mesh, these sums have 0.44 states per eV and atom at the Fermi level."]}, "run_times": {"this_property": ["r²SCAN single point with band energies, 3 runs (6 atoms, 7×7×7 k-mesh): from 12 s (bands at 29 k-points) to 31 s (bands at 145 k-points) on 4 vCPUs, summing to 59 s.", "r²SCAN single point with band energies, 9 runs (6 atoms, 7×7×7 k-mesh): from 7 s (bands at 364 k-points) to 28 s (bands at 1,228 k-points) on 16 vCPUs (AMD EPYC), summing to 2.4 min.", "BoltzTraP2, band interpolation and Boltzmann transport, 6 runs (6 atoms, 4 bands): from 11 s (29 irreducible k-points) to 1.9 min (2,456 irreducible k-points) on 4 vCPUs (AMD EPYC), summing to 3.2 min.", "Together these used 55 vCPU-minutes."]}}